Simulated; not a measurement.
{"step": "CH3CHC(O)CHC* + O* → CH2CHC(O)CHC* + OH*", "face": "Ru(0001)", "about": "Part of a network of reactions for the thermal atomic layer deposition of Ru on itself. The slab was cut from the crystal at rev-vdW-DF2's lattice (a = 2.711, c = 4.276 Å), and is 6.4 Å thick, with its lowest 50% of atoms held. In rev-vdW-DF2's tests of this slab with Cl, CO and an adatom, a finer k-mesh than the energies' moved an energy of adsorption by up to 0.01 eV (0.5%), a wider cell (where the site was the same) by 0.01 eV (0.6%), and more held layers by 0.07 eV (3.3%), where the percentages are of those energies' mean size.", "method": "Plane-wave PAW DFT in our DFT code. rev-vdW-DF2 made the structures and vibrations, from starts that learned potentials proposed, and r²SCAN+rVV10, optB88-vdW and RPBE are single points on those structures. optB88-vdW is close kin to rev-vdW-DF2, so their agreement shows little, and RPBE has no dispersion, so it binds large fragments too weakly. A star marks what is adsorbed. Each fragment is alone in its cell on a clean face, where a film that grows is crowded and rough. Energies are electronic, with no zero-point energy unless they say so. The slab is Ru64, with its lowest 32 atoms held, in a cell of 1.02 nm² by 25 Å, with a dipole correction. Its k-mesh is 2×2 shifted for structures and 3×3 shifted for energies, which are extrapolated from a Gaussian smearing of 0.2 eV. Each energy had a search for lower electronic states. rev-vdW-DF2's also tested for a magnet, and the other methods have spin only where it found one. Wavenumbers are with the slab held still, so by the reduced mass the stretch of a bond to one of its atoms is too low, by up to about half where that atom is much the lighter. Reactants and products are each at their lowest found, and apart, from runs that aren't among those timed here. Atoms count as bonded within 1.22 times the sum of their covalent radii plus 0.1 Å, and hollows of different stacking aren't told apart.", "search": "The learned potential PET-MAD began 18 scans and 40 guesses with the bonds half made, and refined the lowest, which it also tried at 24 other places. Another learned potential climbed from 32 copies of the lowest tops. DFT tried 3 of the lowest paths, and a lower one may exist. Moves between sites and conformers are taken to be faster than the step. One calculator jumped between all these structures, which is the likely cause of any warning on its trajectory's energy.", "known_errors": ["Against 15 barriers of small molecules on Ru, Rh, Ir and NiAl, derived from measurements (three are those of functionals that match molecular beams, one of them RPBE), the mean absolute error was 0.41 eV (46% of the mean size) in rev-vdW-DF2, 0.50 (55%) in r²SCAN+rVV10, 0.35 (39%) in optB88-vdW and 0.16 (18%) in RPBE. On average rev-vdW-DF2 put the 7 from the gas 0.56 eV (77%) too low, the 5 splittings on the surface 0.29 eV (31%) too low and the 3 recombinations 0.28 eV (22%) too high. In rev-vdW-DF2, 29 differences between them of over 0.2 eV (0.87 on average) were 58% off, and 86% had the right sign. So rev-vdW-DF2 missed our pass mark (0.2 eV and 25%, with differences under 50% off and 85% right in sign). RPBE met it. Trends between faces are barely tested. No measured case had a halogen, a precursor or a large ligand, or was on Mo or a silicide.", "A random 162 steps were searched again on PET-MAD alone, about three times as hard and from another seed. In rev-vdW-DF2 its top was over 0.1 eV lower (about 14% of a typical barrier) in 24, and that much higher in 11. Only 10 of the lower ones were converged saddles that lead to the products, and those were at most 0.5 eV lower.", "As a test of the program alone, VASP made r²SCAN+rVV10 single points on the same structures for 1099 steps of smaller fragments without spin. Its barriers differed from our DFT code's by a mean 0.004 eV (0.6% of their mean size), and by at most 0.03."], "outcome": "The top is a saddle that was converged on DFT's forces, with a negative curvature along its mode. DFT relaxations from its two sides gave the structures before and after it. Those could stop at 0.05 eV/Å, so either may be a shelf and no true minimum.", "top_above_the_reactants_eV": {"rev-vdW-DF2": 1.46, "r²SCAN+rVV10": 1.62, "optB88-vdW": 1.42, "RPBE": 1.31, "range": "0.31 eV, 21% of their mean size (0.20 eV without RPBE)"}, "reaction_energy_eV": {"rev-vdW-DF2": 0.3, "r²SCAN+rVV10": 0.27, "optB88-vdW": 0.38, "RPBE": 0.42, "range": "0.15 eV, 44% of their mean size (0.11 eV without RPBE)", "signs": "agree"}, "rates": {"about": "By transition-state theory, at kT/h over the highest in free energy of the top and the two sides, with no tunnelling, diffusion or count of equivalent paths. Where two fragments meet, a constant is per site, and is to be multiplied by both coverages. The adsorbate's atoms vibrate harmonically on a rigid slab, with imaginary modes and those under 50 cm⁻¹ raised to that, which understates the entropy of what is loosely bound.", "°C": [200, 300, 400], "forward": {"rev-vdW-DF2_zero_point_change_to_the_top_eV": -0.12, "rev-vdW-DF2_prefactor_over_the_top_at_300_°C_per_s": "1.5e+13", "log10_rate_constant_per_s": {"rev-vdW-DF2": [-1.1, 1.4, 3.2], "r²SCAN+rVV10": [-2.8, 0.0, 2.0], "optB88-vdW": [-0.7, 1.8, 3.5], "RPBE": [0.5, 2.7, 4.3], "range": [3.3, 2.7, 2.3], "range_without_RPBE": [2.1, 1.8, 1.5]}}, "backward": {"rev-vdW-DF2_zero_point_change_to_the_top_eV": -0.09, "rev-vdW-DF2_prefactor_over_the_top_at_300_°C_per_s": "8.9e+12", "log10_rate_constant_per_s": {"rev-vdW-DF2": [1.5, 3.5, 4.9], "r²SCAN+rVV10": [-0.5, 1.8, 3.5], "optB88-vdW": [2.8, 4.6, 5.8], "RPBE": [4.4, 5.9, 7.0], "range": [4.9, 4.1, 3.5], "range_without_RPBE": [3.3, 2.8, 2.3]}}}, "in_rev-vdW-DF2": {"apart": {"CH3CHC(O)CHC*": "C to 3 Ru; C to 1 Ru (×3); O to 1 Ru", "O*": "O to 3 Ru", "CH2CHC(O)CHC*": "C to 3 Ru; C to 1 Ru (×4); O to 1 Ru", "OH*": "O to 3 Ru"}, "along_the_path": {"before": {"eV_against_the_top_on_the_structures_mesh": -0.75, "parting_C8–H10_Å": 1.11, "forming_H10–O12_Å": 2.79, "bonded": "C to 3 Ru; C to 1 Ru; O to 1 Ru; O to 3 Ru"}, "top": {"eV_against_the_top_on_the_structures_mesh": 0.0, "parting_C8–H10_Å": 1.38, "forming_H10–O12_Å": 1.21, "bonded": "C to 3 Ru; C to 1 Ru; O to 1 Ru; O to 3 Ru"}, "after": {"eV_against_the_top_on_the_structures_mesh": -0.33, "parting_C8–H10_Å": 2.3, "forming_H10–O12_Å": 0.98, "bonded": "C to 3 Ru; C to 1 Ru; O to 1 Ru; O to 3 Ru"}}, "at_the_top": {"bonds_to_the_slab_Å": {"C1–Ru(s)": [2.0, 2.01, 2.1], "C2–Ru(s)": [2.22], "O5–Ru(s)": [2.05], "O12–Ru(s)": [2.08, 2.08, 2.08]}, "own_bonds_Å": {"C1–C2": 1.43, "C2–C4": 1.45, "C4–O5": 1.31, "C4–C6": 1.44, "C6–C8": 1.4, "C8–H10": 1.38, "H10–O12": 1.21}, "bader_charge_e": -1.54, "bader_charges_e": {"C1": -0.51, "C2": -0.1, "C4": 0.66, "O5": -1.07, "C6": -0.03, "C8": -0.14, "O12": -0.96}, "work_function_eV": {"clean": 5.3, "with_it": 4.64}, "d_band_centre_of_the_bonded_atoms_when_clean_eV": -1.46, "largest_move_of_a_slab_atom_Å": 0.13, "wavenumbers_cm-1": "1319i 69 135 156 202 274 297 324 353 378 405 457 489 531 585 607 671 682 802 839 869 963 1031 1120 1158 1177 1194 1241 1288 1335 1387 1504 3006 3036 3072 3108", "structure_Å": "C1 0.00 0.00 1.25; C2 -0.04 1.10 2.16; H3 0.85 1.35 2.76; C4 -1.24 1.86 2.45; O5 -2.44 1.47 2.06; C6 -1.14 3.04 3.27; H7 -0.13 3.37 3.53; C8 -2.26 3.77 3.68; H9 -3.23 3.25 3.69; H10 -2.53 4.46 2.52; H11 -2.12 4.54 4.44; O12 -2.71 4.78 1.37; Ru(s) -1.41 -0.77 0.06; Ru(s) 1.46 -0.74 0.09; Ru(s) 0.06 1.71 0.03; Ru(s) -2.69 1.61 0.03; Ru(s) -4.09 3.97 0.04; Ru(s) -1.30 4.02 0.05; Ru(s) -2.68 6.39 0.04"}}, "run_times": ["a search for a fragment's poses with the learned potential PET-MAD (75 atoms): 368 s on 16 vCPUs (AMD EPYC).", "a search for a step's saddles with the learned potential PET-MAD (76 atoms): 443 s on 16 vCPUs (AMD EPYC).", "rev-vdW-DF2 search for a saddle and its ends in our DFT code, with the learned potential PET-MAD choosing the steps, 2 runs (76 atoms): 491 to 516 s each on 16 vCPUs (AMD EPYC).", "rev-vdW-DF2 relaxation of a slab in our DFT code (64 atoms): 29 s on 16 vCPUs (AMD EPYC).", "rev-vdW-DF2 single point on a slab in our DFT code, with a search for lower electronic states, 3 runs (64 to 76 atoms): 18 to 319 s each on 16 vCPUs (AMD EPYC).", "r²SCAN+rVV10 single point on a slab in our DFT code, with a search for lower electronic states, 2 runs (64 to 76 atoms): 115 to 219 s each on 16 vCPUs (AMD EPYC).", "optB88-vdW single point on a slab in our DFT code, with a search for lower electronic states, 2 runs (64 to 76 atoms): 35 to 60 s each on 16 vCPUs (AMD EPYC).", "RPBE single point on a slab in our DFT code, with a search for lower electronic states, 2 runs (64 to 76 atoms): 31 to 42 s each on 16 vCPUs (AMD EPYC).", "searches for saddles and their ends with a learned potential, and not DFT (76 atoms): 17 s on one shared H100.", "rev-vdW-DF2 force constants of an adsorbate by finite differences in our DFT code, 2 runs (76 atoms): 631 to 664 s each on 16 vCPUs (AMD EPYC)."]}